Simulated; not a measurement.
{"formula": "NiVSbO6", "space_group": "P-31c", "property": "phonon spectrum", "method": {"name": "harmonic phonons by finite displacements in r²SCAN+U", "program": "Our DFT code for the forces and phonopy 4.13 for the interpolation, with our own scripts for the force constants and sums", "known_error": "In our tests of r²SCAN, 11 of 136 crystals with a measured structure had an imaginary mode, and in 7 crystals whose lowest mode was at 20i to 73i cm⁻¹, VASP's lay within 9 cm⁻¹ of it."}, "notes": ["The force constants are from frozen waves at 6 distinct wavevectors, on a superlattice that is at least 10 Å across.", "Its magnetic state has less symmetry than its space group, as has any distortion that comes with it, which can split modes, and where it makes two kinds of one named point, the softer is listed.", "The LO–TO splitting is from Born charges and ε∞ found by perturbation theory in our DFT code with PBEsol+U, on the crystal as relaxed in PBEsol+U, with a U of 6.2 eV on Ni and 2.4 eV on V, so the longitudinal modes and the highest frequency are less sure than the rest.", "The zone's boundary is listed only where a wave doubles the cell.", "The dispersion's lines are in the reciprocal axes of the conventional cell, and run from Γ up to the wave that doubles the primitive cell. A point with * is interpolated, which is least sure for the lowest branches, and can make a real mode imaginary. At ζ = 0 the longitudinal modes have their shift for that direction. The moments make some equivalent directions unlike. Each line is only one of those, and its indices don't say which.", "A negative frequency is an imaginary one.", "The values leave out spin–orbit coupling.", "The remaining notes are on the crystal's structure and ground state.", "In our tests on oxides of divalent Mn or Ni, the gap in r²SCAN with a U was mostly too narrow, by up to 1.8 eV.", "r²SCAN+U can choose the wrong magnetic order, or give one to a crystal that really has none."], "caution": "Some of these results are doubtful; see the notes after them.", "structure": {"cell": {"a": 5.021, "c": 8.791}, "sites": [["Ni", "2b", 0, 0, 0], ["V", "2c", "1/3", "2/3", 0.25], ["Sb", "2d", "2/3", "1/3", 0.25], ["O", "12i", 0.015, 0.3604, 0.1319]], "relaxed_in": "r²SCAN+U (U = 2.4 eV on Ni and 1 eV on V)", "starting_structure": "a calculated one from the Alexandria database"}, "values": {"has_imaginary_modes": true, "most_imaginary_frequency_cm-1": -45, "most_imaginary_at": "Γ", "highest_frequency_cm-1": 711, "optical_frequencies_at_gamma_cm-1": [-45, 50, 95, 95, 152, 152, 167, 198, 198, 201, 211, 238, 239, 279, 280, 281, 281, 288, 288, 300, 341, 353, 353, 353, 353, 385, 417, 469, 469, 487, 487, 490, 491, 499, 499, 499, 534, 534, 535, 554, 554, 585, 646, 646, 646, 652, 663, 663, 693, 694, 709], "frequencies_at_zone_boundary_cm-1": {"A": [59, 59, 59, 59, 65, 65, 109, 109, 181, 181, 181, 181, 229, 229, 259, 259, 259, 259, 285, 285, 285, 285, 317, 317, 353, 353, 353, 353, 405, 405, 476, 476, 476, 476, 499, 499, 499, 499, 541, 541, 541, 541, 546, 546, 650, 650, 655, 655, 655, 655, 691, 691, 704, 704], "M": [74, 83, 84, 103, 111, 136, 153, 158, 159, 180, 183, 194, 208, 222, 224, 256, 257, 267, 268, 296, 317, 319, 323, 339, 340, 355, 365, 368, 424, 426, 438, 449, 478, 487, 497, 504, 529, 536, 542, 552, 570, 574, 592, 596, 609, 612, 637, 655, 661, 671, 683, 686, 703, 711], "L": [85, 85, 93, 93, 116, 116, 166, 166, 172, 172, 180, 180, 209, 209, 235, 235, 265, 265, 284, 284, 320, 320, 330, 330, 353, 353, 360, 360, 428, 428, 440, 440, 487, 487, 495, 495, 540, 540, 555, 555, 562, 562, 580, 580, 627, 627, 640, 640, 667, 667, 688, 688, 702, 702]}, "dispersion_cm-1": {"(ζ, 0, 0)": {"ζ = 0": [-45, 0, 0, 0, 50, 95, 95, 152, 167, 169, 198, 199, 201, 211, 239, 240, 280, 281, 281, 288, 288, 300, 341, 352, 353, 353, 353, 385, 399, 417, 469, 487, 487, 487, 490, 499, 499, 499, 534, 534, 535, 551, 554, 585, 646, 646, 646, 652, 662, 663, 693, 694, 695, 709], "ζ = 1/4*": [39, 45, 65, 81, 100, 130, 132, 138, 171, 177, 178, 190, 198, 200, 233, 250, 263, 277, 285, 303, 316, 324, 327, 340, 352, 353, 359, 389, 413, 419, 443, 458, 487, 488, 492, 499, 519, 520, 537, 545, 552, 561, 565, 585, 635, 643, 648, 651, 653, 663, 691, 692, 699, 705], "ζ = 1/2": [74, 83, 84, 103, 111, 136, 153, 158, 159, 180, 183, 194, 208, 222, 224, 256, 257, 267, 268, 296, 317, 319, 323, 339, 340, 355, 365, 368, 424, 426, 438, 449, 478, 487, 497, 504, 529, 536, 542, 552, 570, 574, 592, 596, 609, 612, 637, 655, 661, 671, 683, 686, 703, 711]}, "(ζ, ζ, 0)": {"ζ = 0": [-45, 0, 0, 0, 50, 95, 95, 152, 167, 169, 198, 199, 201, 211, 239, 240, 280, 281, 281, 288, 288, 300, 341, 352, 353, 353, 353, 385, 399, 417, 469, 487, 487, 487, 490, 499, 499, 499, 534, 534, 535, 551, 554, 585, 646, 646, 646, 652, 662, 663, 693, 694, 695, 709], "ζ = 1/3*": [103, 103, 108, 110, 119, 119, 150, 150, 166, 172, 194, 194, 216, 216, 239, 244, 244, 271, 286, 286, 306, 306, 341, 341, 348, 360, 361, 366, 411, 416, 440, 451, 469, 469, 518, 518, 525, 525, 567, 567, 568, 586, 586, 592, 598, 598, 640, 640, 670, 670, 684, 699, 703, 703], "ζ = 1/2": [74, 83, 84, 103, 111, 136, 153, 158, 159, 180, 183, 194, 208, 222, 224, 256, 257, 267, 268, 296, 317, 319, 323, 339, 340, 355, 365, 368, 424, 426, 438, 449, 478, 487, 497, 504, 529, 536, 542, 552, 570, 574, 592, 596, 609, 612, 637, 655, 661, 671, 683, 686, 703, 711]}, "(0, 0, ζ)": {"ζ = 0": [0, 0, 0, 50, 80, 95, 95, 152, 153, 167, 198, 198, 211, 235, 238, 239, 279, 280, 281, 281, 288, 288, 301, 341, 353, 353, 353, 353, 385, 417, 469, 469, 487, 487, 490, 491, 499, 499, 534, 534, 535, 554, 554, 557, 646, 646, 646, 652, 663, 663, 684, 693, 695, 709], "ζ = 1/4*": [30, 30, 53, 55, 79, 83, 83, 148, 163, 163, 194, 194, 219, 233, 244, 245, 273, 273, 283, 283, 287, 287, 305, 333, 353, 353, 353, 353, 392, 414, 471, 471, 482, 482, 495, 495, 499, 499, 535, 536, 539, 549, 550, 554, 648, 649, 649, 652, 661, 661, 686, 694, 697, 708], "ζ = 1/2": [59, 59, 59, 59, 65, 65, 109, 109, 181, 181, 181, 181, 229, 229, 259, 259, 259, 259, 285, 285, 285, 285, 317, 317, 353, 353, 353, 353, 405, 405, 476, 476, 476, 476, 499, 499, 499, 499, 541, 541, 541, 541, 546, 546, 650, 650, 655, 655, 655, 655, 691, 691, 704, 704]}}, "density_of_states": {"bin_width_cm-1": 40, "percent_of_modes": [0, 3, 7, 4, 9, 5, 6, 6, 9, 3, 4, 4, 7, 8, 6, 4, 8, 7], "percent_imaginary": "<0.1"}, "mean_frequency_cm-1": null, "zero_point_energy_meV_per_atom": null, "vibrational_entropy_J_per_K_mol_atoms": null, "isochoric_heat_capacity_J_per_K_mol_atoms": null}, "ground_state": {"method": "r²SCAN+U", "program": "our DFT code", "energy_above_hull_meV_per_atom": 144, "magnetic_order": "antiferromagnetic"}, "notes_on_the_results": {"notes": ["There are imaginary modes at 1 of the 6 wavevectors that were calculated. The lowest calculated mode is 45i cm⁻¹ at Γ. It has 45% of its kinetic energy on V and 45% on Sb, and moves the atoms mostly along c. V moves furthest. So the crystal would distort at 0 K, unless zero-point motion prevents it. Heat can make such a structure stable, which harmonic phonons can't show.", "The optical frequencies at Γ are without the shift of the longitudinal modes, which takes none above the highest.", "The sums over the modes don't count as values, since they need every mode to be real. With every imaginary mode taken as a real one of the same size, the sums over the zone give a mean frequency of 390 cm⁻¹, a zero-point energy of 72.6 meV per atom, and at 298 K an entropy of 17.4 and a heat capacity of 18.2 J/(K·mol of atoms).", "The forces are those of its calculated antiferromagnetic order at 0 K."]}, "run_times": {"this_property": ["Our DFT code, r²SCAN+U single point, 134 runs (spin-polarised): from 29 s (36 atoms, 64 k-points) to 1.9 min (72 atoms, 32 k-points) on 16 vCPUs, summing to 2.5 h.", "Our DFT code, PBEsol+U single point (36 atoms, 24 k-points, spin-polarised): 19 s on 4 vCPUs (AMD EPYC).", "Our DFT code, PBEsol+U single point (36 atoms, 90 k-points, spin-polarised): 22 s on 16 vCPUs (AMD EPYC).", "Our DFT code, PBEsol+U relaxation (36 atoms, 24 k-points, spin-polarised, 5 steps): 18 s on 16 vCPUs (AMD EPYC).", "Our DFT code, PBEsol+U single point with band energies, 2 runs (36 atoms, 90 k-points, spin-polarised): 37 s (bands at 37 k-points) and 39 s (bands at 47 k-points) on 16 vCPUs (AMD EPYC).", "Our DFT code, PBEsol+U DFPT permittivity and Born charges with their ground state (36 atoms, 45 k-points, further k-points of its own for the field's response, spin-polarised): 3.5 min on 16 vCPUs (AMD EPYC).", "phonopy, phonon spectrum and thermal properties from given force constants (18 atoms): 9 s on 4 vCPUs (AMD EPYC).", "phonopy, phonon density of states from given force constants (18 atoms): 5 s on 4 vCPUs (AMD EPYC).", "phonopy, phonon dispersion from given force constants (18 atoms): 2 s on 4 vCPUs (AMD EPYC).", "Together these used 41 vCPU-hours."]}}